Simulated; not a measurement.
{"formula": "Nb4AuC2S", "space_group": "P-6m2", "property": "Mössbauer parameters", "of": {"nucleus": "197Au"}, "method": {"name": "r²SCAN", "program": "dft", "known_error": "Those of linear gold(I) were 11 to 38% too small, and those of square-planar gold(III) up to 1.9 mm/s off, most of all where the measured one is near zero."}, "notes": ["Spin–orbit coupling is left out, which can move the gradients at and beside Au. In our tests it moved some heavy elements' by next to nothing, and Bi's in Bi₂Se₃ by over half.", "The line was fitted to shifts from −1.47 to +2.45 mm/s, so one outside that range may be further off."], "structure": {"cell": {"a": 3.265, "c": 12.454}, "sites": [["Nb", "2g", 0, 0, 0.3585], ["Nb", "2h", "1/3", "2/3", 0.1771], ["Au", "1a", 0, 0, 0], ["C", "2i", "2/3", "1/3", 0.2631], ["S", "1d", "1/3", "2/3", 0.5]], "relaxed_in": "r²SCAN", "starting_structure": "a calculated one from the Open Quantum Materials Database"}, "values": {"sites": {"Au": {"isomer_shift_mm_per_s": null, "quadrupole_splitting_mm_per_s": -3.48, "Vzz_1e21_V_per_m2": -32.8, "asymmetry": 0, "Vzz_axis": "along c"}}}, "ground_state": {"method": "r²SCAN", "program": "dft", "energy_above_hull_meV_per_atom": 0, "magnetic_order": "none"}, "notes_on_the_results": {"notes": ["The parameters are for atoms at rest. Velocities are for the γ ray of 77.3 keV. The splitting has the sign of eQVzz, for the ground level's tabulated quadrupole moment Q of +547 mb (Stone, IAEA, INDC(NDS)-0833, 2021).", "At Au the isomer shift comes out as +5.01 mm/s.", "By Löwdin's projections in the DFT code, Au's d orbitals hold 9.57 electrons, and dxy + dx²−y² − (dxz + dyz)/2 − dz² is +0.09, with z along the axis of Vzz. These counts move charge from anions to cations, so they compare only between sites with like neighbours, and to about 0.03 electron. A positive imbalance makes Vzz more positive, but uneven p orbitals, which aren't counted, often outweigh it.", "The isomer shift is against a source in Pt, from the density at the nucleus by a straight line that is fitted to the measured shifts of 12 sites. It misses those by nearly a fifth of their range, so the shift isn't given as a value."]}, "run_times": {"this_property": ["r²SCAN single point with electric field gradients (8 atoms, 4,375 k-points): 2.1 min on 4 vCPUs (Intel Xeon).", "r²SCAN single point with electric field gradients on a coarser k-mesh as a check (8 atoms, 1,805 k-points): 25 s on 4 vCPUs (Intel Xeon).", "r²SCAN single point (8 atoms, 900 k-points): 22 s on 4 vCPUs (AMD EPYC).", "Together these used 11 vCPU-minutes."]}}